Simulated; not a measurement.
{"formula": "Cu2ZrTe2Se", "space_group": "C2/m", "property": "electric field gradients and quadrupole couplings", "method": {"name": "r²SCAN", "program": "dft", "known_error": "In our tests on 74 crystals, 83 quadrupole couplings of various elements lay typically 10% from the measured ones, and within 25% four times in five, though small ones can be far off."}, "notes": ["The gradients are for atoms at rest. Vzz is the tensor's principal value of largest size. A coupling is the size of eQVzz/h, for the isotope's tabulated quadrupole moment Q (Stone, IAEA, INDC(NDS)-0833, 2021). A site's number counts its element's sites in the structure's order.", "Spin–orbit coupling is left out, which can move the gradients at and beside Te. In our tests it moved some heavy elements' by next to nothing, and Bi's in Bi₂Se₃ by over half.", "The remaining notes are on the crystal's structure and ground state.", "r²SCAN puts Cu's and Ag's filled d levels too high, so such a compound's gap is typically 0.6 to 1.1 eV too narrow, and can close."], "caution": "Some of these results are doubtful; see the notes after them.", "values": {"sites": {"Cu1": {"Vzz_1e21_V_per_m2": 2.78, "asymmetry": 0.54, "Vzz_axis": "at 25° to its shortest bond (to Se)", "isotope": "63Cu", "quadrupole_coupling_size_MHz": 14.8, "highest_NQR_line_MHz": 7.74}, "Cu2": {"Vzz_1e21_V_per_m2": 2.54, "asymmetry": 0.84, "Vzz_axis": "at 27° to its shortest bond (to Te)", "isotope": "63Cu", "quadrupole_coupling_size_MHz": 13.5, "highest_NQR_line_MHz": 7.51}, "Zr": {"Vzz_1e21_V_per_m2": 3.5, "asymmetry": 0.99, "isotope": "91Zr", "quadrupole_coupling_size_MHz": 14.9, "highest_NQR_line_MHz": 3.95}, "Te1": {"Vzz_1e21_V_per_m2": -13.3, "asymmetry": 0.27}, "Te2": {"Vzz_1e21_V_per_m2": -19.7, "asymmetry": 0.35}, "Se": {"Vzz_1e21_V_per_m2": 11.1, "asymmetry": 0.65}}}, "structure": {"cell": {"a": 20.004, "b": 4.04, "c": 7.271, "beta": 98.58}, "sites": [["Cu", "4i", 0.0454, 0, 0.1577], ["Cu", "4i", 0.2866, 0, 0.5765], ["Zr", "4i", 0.3583, 0, 0.9504], ["Te", "4i", 0.2496, 0, 0.2191], ["Te", "4i", 0.4184, 0, 0.6298], ["Se", "4i", 0.0812, 0, 0.8535]], "relaxed_in": "r²SCAN", "starting_structure": "a calculated one, made by putting other elements into a structure from the Materials Project or the Crystallography Open Database and relaxing it with the learned potential PET-OMat"}, "ground_state": {"method": "r²SCAN", "program": "dft", "energy_above_hull_meV_per_atom": 0, "magnetic_order": "none"}, "notes_on_the_results": {"notes": ["By Löwdin's projections, Cu1's d orbitals hold 9.75 electrons, and dxy + dx²−y² − (dxz + dyz)/2 − dz² is +0.06, with z along the axis of Vzz; Cu2's d orbitals hold 9.81 electrons, and dxy + dx²−y² − (dxz + dyz)/2 − dz² is +0.06, with z along the axis of Vzz. These counts move charge from anions to cations, so they compare only between sites with like neighbours, and to about 0.03 electron. A positive imbalance makes Vzz more positive, but uneven p orbitals, which aren't counted, often outweigh it.", "Where the asymmetry is near 1, Vzz's sign and axis say little."]}, "run_times": {"this_property": ["r²SCAN single point with electric field gradients (12 atoms, 135 k-points): 32 s on 4 vCPUs (AMD EPYC).", "r²SCAN single point (12 atoms, 135 k-points): 47 s on 4 vCPUs (AMD EPYC).", "Together these used 5.3 vCPU-minutes."]}}